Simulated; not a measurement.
{"formula": "Cu3Sn", "space_group": "Cmcm", "property": "formation and cohesive energy", "units": {"formation energy": "eV per atom", "cohesive energy": "eV per atom"}, "notes": ["The measured volume is a single paper's, mostly at room temperature, and other papers' can differ from it by 1 or 2%.", "These energies are for 0 K, without zero-point motion, and without spin–orbit coupling unless their method names it.", "The starting structure is a measured one from the Crystallography Open Database, with 40 atoms in the primitive cell.", "A method without structure_from relaxed the crystal itself. Its time sums all of its runs on this crystal, with any search of magnetic orders. A method with structure_from starts from that ground state, whose runs its time leaves out, and so does one with relaxed_again_from, which then relaxes the crystal by its own method. Runs on elements and free atoms, which many crystals share, are mostly left out too. Machines differ, so like runs' times can differ severalfold. K-points are counted before symmetry."], "notes_on_several_methods": [{"methods": ["r²SCAN", "r²SCAN+D3", "r²SCAN+D4", "r²SCAN, corrected for spin–orbit coupling"], "note": "r²SCAN puts grey tin, the reference for Sn, too far below white tin, so a metal's formation energy can be about 0.1 eV too high for each Sn atom."}], "calculated": {"learned potentials": [{"method": "MACE-MPA-0 (a learned potential that was trained on PBE), at its own relaxed structure and not DFT's", "program": "UPET 0.3.1; MACE 0.3.16; ASE 3.30", "values": {"formation energy": 0.005}, "vCPU_hours": 0.61, "longest_run": "The learned potentials MACE-MPA-0, PET-MAD, PET-OMat and PET-OMATPES, relaxation in each (40 atoms): 43 s on 4 vCPUs (AMD EPYC)", "time_is_shared_with": ["PET-MAD", "PET-OMATPES", "PET-OMat"]}, {"method": "PET-MAD (a learned potential that was trained on r²SCAN), at its own relaxed structure and not DFT's", "program": "UPET 0.3.1; MACE 0.3.16; ASE 3.30", "values": {"formation energy": 0.028}, "vCPU_hours": 0.61, "longest_run": "The learned potentials MACE-MPA-0, PET-MAD, PET-OMat and PET-OMATPES, relaxation in each (40 atoms): 43 s on 4 vCPUs (AMD EPYC)", "time_is_shared_with": ["PET-OMATPES", "PET-OMat", "MACE-MPA-0"]}, {"method": "PET-OMat (a learned potential that was trained on PBE), at its own relaxed structure and not DFT's", "program": "UPET 0.3.1; MACE 0.3.16; ASE 3.30", "values": {"formation energy": -0.004}, "vCPU_hours": 0.61, "longest_run": "The learned potentials MACE-MPA-0, PET-MAD, PET-OMat and PET-OMATPES, relaxation in each (40 atoms): 43 s on 4 vCPUs (AMD EPYC)", "time_is_shared_with": ["PET-MAD", "PET-OMATPES", "MACE-MPA-0"]}, {"method": "PET-OMATPES (a learned potential that was trained on r²SCAN), at its own relaxed structure and not DFT's", "program": "UPET 0.3.1; MACE 0.3.16; ASE 3.30", "values": {"formation energy": 0.027}, "vCPU_hours": 0.61, "longest_run": "The learned potentials MACE-MPA-0, PET-MAD, PET-OMat and PET-OMATPES, relaxation in each (40 atoms): 43 s on 4 vCPUs (AMD EPYC)", "time_is_shared_with": ["PET-MAD", "PET-OMat", "MACE-MPA-0"]}], "the local density approximation": [{"method": "LDA", "program": "our DFT code", "notes": ["Its PAW files were made for PBE, and in tests two programs' LDA formation energies typically differed by 0.01 eV per atom, and by 0.02 in oxides."], "values": {"formation energy": -0.002}, "volume_above_measured_percent": -6.6, "vCPU_hours": 2.0, "longest_run": "Our DFT code, LDA relaxation (40 atoms, 192 k-points, 5 steps): 98 s on 16 vCPUs (AMD EPYC)"}], "GGAs": [{"method": "AM05", "program": "VASP 6.6.1", "values": {"formation energy": -0.031}, "volume_above_measured_percent": -3.6}, {"method": "BLYP", "program": "our DFT code", "values": {"formation energy": 0.11}, "volume_above_measured_percent": 11.9, "vCPU_hours": 4.7, "longest_run": "Our DFT code, BLYP relaxation (40 atoms, 70 k-points, 12 steps): 2.3 min on 16 vCPUs (AMD EPYC)"}, {"method": "PBE", "program": "VASP 6.6.1", "values": {"formation energy": 0.006}, "volume_above_measured_percent": 2.4}, {"method": "PBE", "program": "our DFT code", "values": {"formation energy": 0.009}, "volume_above_measured_percent": 2.2, "vCPU_hours": 1.8, "longest_run": "Our DFT code, PBE relaxation (40 atoms, 144 k-points, 5 steps): 1.7 min on 16 vCPUs (AMD EPYC)"}, {"method": "PBEsol", "program": "our DFT code", "values": {"formation energy": -0.012}, "volume_above_measured_percent": -3.3, "vCPU_hours": 1.9, "longest_run": "Our DFT code, PBEsol single point (40 atoms, 30 k-points, spin-polarised): 90 s on 4 vCPUs (AMD EPYC)"}, {"method": "PBEsol", "program": "VASP 6.6.1", "values": {"formation energy": -0.017}, "volume_above_measured_percent": -3.3}, {"method": "revPBE", "program": "our DFT code", "values": {"formation energy": 0.016}, "volume_above_measured_percent": 4.7, "vCPU_hours": 1.7, "longest_run": "Our DFT code, revPBE single point with band energies (40 atoms, 70 k-points, bands at 95 k-points): 90 s on 16 vCPUs (Intel Xeon)"}, {"method": "RPBE", "program": "our DFT code", "values": {"formation energy": 0.017}, "volume_above_measured_percent": 5.8, "vCPU_hours": 1.8, "longest_run": "Our DFT code, RPBE single point with band energies (40 atoms, 70 k-points, bands at 95 k-points): 89 s on 16 vCPUs (AMD EPYC)"}], "GGAs with dispersion forces": [{"method": "BEEF-vdW", "program": "VASP 6.6.1", "values": {"formation energy": 0.011}, "volume_above_measured_percent": 5.2}, {"method": "optB86b-vdW", "program": "VASP 6.6.1", "values": {"formation energy": -0.002}, "volume_above_measured_percent": -0.2}, {"method": "optB88-vdW", "program": "VASP 6.6.1", "values": {"formation energy": 0.026}, "volume_above_measured_percent": 2.8}, {"method": "PBE+D3", "program": "our DFT code", "values": {"formation energy": -0.002}, "volume_above_measured_percent": -3.2, "vCPU_hours": 1.6, "longest_run": "Our DFT code, PBE+D3 single point (40 atoms, 30 k-points, spin-polarised): 87 s on 4 vCPUs (AMD EPYC)"}, {"method": "rev-vdW-DF2", "program": "VASP 6.6.1", "values": {"formation energy": 0.0}, "volume_above_measured_percent": 0.6}, {"method": "revPBE+D3", "program": "our DFT code", "values": {"formation energy": 0.001}, "volume_above_measured_percent": -5.6, "vCPU_hours": 1.2, "longest_run": "Our DFT code, revPBE+D3 single point (40 atoms, 30 k-points, spin-polarised): 87 s on 4 vCPUs (AMD EPYC)"}, {"method": "rVV10", "program": "VASP 6.6.1", "values": {"formation energy": 0.035}, "volume_above_measured_percent": 4.5}, {"method": "vdW-DF-cx", "program": "VASP 6.6.1", "values": {"formation energy": -0.012}, "volume_above_measured_percent": -2.0}, {"method": "vdW-DF2", "program": "VASP 6.6.1", "values": {"formation energy": 0.109}, "volume_above_measured_percent": 19.1}, {"method": "vdW-DF3-opt2", "program": "VASP 6.6.1", "values": {"formation energy": 0.001}, "volume_above_measured_percent": 0.1}, {"method": "BEEF-vdW, with its ensemble's spread", "program": "VASP 6.6.1", "relaxed_again_from": "r²SCAN", "uncertainty_of_the_calculation": {"formation energy": 0.08}, "values": {"formation energy": 0.011}}], "meta-GGAs": [{"method": "LAK", "program": "VASP 6.6.1", "values": {"formation energy": 0.077}, "volume_above_measured_percent": 4.9}, {"method": "OFR2", "program": "VASP 6.6.1", "notes": ["In our tests this functional took one or more elements, which it isn't run on, to energies that seem too low by over 0.1 eV per atom. A compound could do the same."], "values": {"formation energy": 0.017}, "volume_above_measured_percent": -3.2}, {"method": "r²SCAN", "program": "our DFT code", "values": {"formation energy": 0.031, "cohesive energy": 3.71}, "volume_above_measured_percent": -1.8, "vCPU_hours": 1.7, "longest_run": "Our DFT code, r²SCAN single point with band energies (40 atoms, 84 k-points, bands at 95 k-points): 66 s on 16 vCPUs (AMD EPYC)"}, {"method": "r²SCAN", "program": "VASP 6.6.1", "values": {"formation energy": 0.029, "cohesive energy": 3.69}, "volume_above_measured_percent": -1.9}, {"method": "r²SCAN+D3", "program": "our DFT code", "values": {"formation energy": 0.02}, "volume_above_measured_percent": -4.2, "vCPU_hours": 2.2, "longest_run": "Our DFT code, r²SCAN+D3 single point with band energies (40 atoms, 84 k-points, bands at 97 k-points): 92 s on 16 vCPUs (Intel Xeon)"}, {"method": "r²SCAN+D4", "program": "our DFT code", "values": {"formation energy": 0.022}, "volume_above_measured_percent": -3.2, "vCPU_hours": 2.7, "longest_run": "Our DFT code, r²SCAN+D4 single point with band energies (40 atoms, 84 k-points, bands at 95 k-points): 1.8 min on 16 vCPUs (Intel Xeon)"}, {"method": "r²SCAN+rVV10", "program": "our DFT code", "values": {"formation energy": 0.01, "cohesive energy": 3.96}, "volume_above_measured_percent": -3.2, "vCPU_hours": 2.6, "longest_run": "Our DFT code, r²SCAN+rVV10 relaxation (40 atoms, 196 k-points, 4 steps): 1.8 min on 16 vCPUs (Intel Xeon)"}, {"method": "SCAN", "program": "VASP 6.6.1", "values": {"formation energy": 0.014}, "volume_above_measured_percent": -2.8}, {"method": "r²SCAN+rVV10, corrected for spin–orbit coupling", "program": "our DFT code", "structure_from": "r²SCAN+rVV10", "spin_orbit_shift_from": {"formation energy": "r²SCAN+rVV10+SOC in our DFT code", "cohesive energy": "r²SCAN+rVV10+SOC in our DFT code"}, "values": {"formation energy": 0.011}, "vCPU_hours": 1.1, "longest_run": "Our DFT code, r²SCAN+rVV10+SOC single point with density of states (40 atoms, 49 k-points, 392-point k-mesh for the density of states): 4.2 min on 16 vCPUs (AMD EPYC)"}, {"method": "r²SCAN, corrected for spin–orbit coupling", "program": "our DFT code", "structure_from": "r²SCAN", "spin_orbit_shift_from": {"formation energy": "r²SCAN+SOC in our DFT code", "cohesive energy": "r²SCAN+SOC in our DFT code"}, "values": {"formation energy": 0.033}, "vCPU_hours": 0.88, "longest_run": "Our DFT code, r²SCAN+SOC single point with density of states (40 atoms, 49 k-points, 392-point k-mesh for the density of states): 3.3 min on 16 vCPUs (AMD EPYC)"}], "hybrid functionals": [{"method": "B3LYP", "program": "our DFT code", "values": {"formation energy": 0.064}, "volume_above_measured_percent": 6.7, "vCPU_hours": 11, "longest_run": "Our DFT code, B3LYP relaxation (40 atoms, 12 k-points, 7 steps): 18 min on 32 vCPUs (AMD EPYC)"}, {"method": "HSE06", "program": "our DFT code", "values": {"formation energy": -0.051}, "volume_above_measured_percent": 0.6, "vCPU_hours": 14, "longest_run": "Our DFT code, HSE06 relaxation (40 atoms, 12 k-points, 8 steps): 20 min on 32 vCPUs (AMD EPYC)"}, {"method": "HSE06+D3", "program": "our DFT code", "values": {"formation energy": -0.099}, "volume_above_measured_percent": -6.0, "vCPU_hours": 11, "longest_run": "Our DFT code, HSE06+D3 relaxation (40 atoms, 12 k-points, 7 steps): 16 min on 32 vCPUs (AMD EPYC)"}, {"method": "HSEsol", "program": "our DFT code", "values": {"formation energy": -0.065}, "volume_above_measured_percent": -3.3, "vCPU_hours": 11, "longest_run": "Our DFT code, HSEsol relaxation (40 atoms, 12 k-points, 6 steps): 17 min on 32 vCPUs (Intel Xeon)"}, {"method": "PBE0", "program": "our DFT code", "values": {"formation energy": -0.059}, "volume_above_measured_percent": 0.3, "vCPU_hours": 51, "longest_run": "Our DFT code, PBE0 relaxation (40 atoms, 12 k-points, 8 steps): 93 min on 32 vCPUs (Intel Xeon)"}, {"method": "r²SCAN0", "program": "our DFT code", "values": {"formation energy": -0.042}, "volume_above_measured_percent": -1.9, "vCPU_hours": 38, "longest_run": "Our DFT code, r²SCAN0 relaxation (40 atoms, 12 k-points, 8 steps): 68 min on 32 vCPUs (AMD EPYC)"}, {"method": "r²SCANh", "program": "our DFT code", "values": {"formation energy": 0.001}, "volume_above_measured_percent": -2.1, "vCPU_hours": 17, "longest_run": "Our DFT code, r²SCANh relaxation (40 atoms, 12 k-points, 8 steps): 29 min on 32 vCPUs (Intel Xeon)"}, {"method": "HSE06, corrected for spin–orbit coupling", "program": "our DFT code", "structure_from": "HSE06", "spin_orbit_shift_from": {"formation energy": "r²SCAN+SOC in our DFT code"}, "values": {"formation energy": -0.049}, "vCPU_hours": 1.2, "longest_run": "Our DFT code, r²SCAN+SOC single point with density of states (40 atoms, 49 k-points, 392-point k-mesh for the density of states): 4.5 min on 16 vCPUs (AMD EPYC)"}]}, "without_a_value": [{"methods": ["r²SCAN in ABINIT"], "why": "It gave no result. Our own script stopped ABINIT's run of band energies, because its log had been silent for 30 minutes. But ABINIT logs only the first k-point of such a run, so it was probably still working. That is listed as an error, though the stop was ours."}, {"methods": ["revTPSS in VASP"], "why": "Our set-up doesn't run it."}, {"methods": ["MS2 in VASP"], "why": "It gave no result. The electrons did not reach self-consistency."}, {"methods": ["r²SCAN-L in VASP"], "why": "Our set-up doesn't run it."}, {"methods": ["AFQMC on cohesion, on r²SCAN in our DFT code"], "why": "Our set-up doesn't run it: As it's set up here, AFQMC walks closed shells at one k-point, so it takes only an insulator without moments, and this crystal isn't one."}, {"methods": ["diffusion Monte Carlo on cohesion, on r²SCAN in our DFT code"], "why": "Our set-up doesn't run it: As it's set up here, diffusion Monte Carlo takes only an insulator without moments, and this crystal isn't one."}, {"methods": ["the RPA on formation and cohesion, on r²SCAN in our DFT code"], "why": "Our set-up doesn't run it: For the cell of this crystal, with 40 atoms in 561 Å³, one of the RPA's runs could outlast the 20 hours on 32 vCPUs that a run is given here. The time also goes by a cell's electrons and its symmetry, and is longer for a metal, a magnet or a narrow gap, which take a finer k-mesh here. That goes by its ground state in r²SCAN, and not by the real crystal."}]}